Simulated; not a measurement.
{"formula": "NiMn4O8", "space_group": "C2/m", "property": "surface energy and band edges", "of": {"face": "(0 0 1)", "terminations": ["2 O, with NiMn2 at 0.75 Å beneath it as cut", "O, with O at 0.09 Å and 2 Mn at 1.10 Å beneath it as cut"]}, "method": {"name": "r²SCAN+U (U = 2.4 eV on Ni and 1.7 eV on Mn) on a slab", "program": "dft"}, "notes": ["The cut breaks 14.5 Mn–O (1.86 to 2.32 Å) and 3.6 Ni–O (2.10 Å) bonds per nm², for the two new faces together.", "The slab's two sides differ, so its energy and stress are their means, and any pair of numbers is in the order of the terminations.", "With a U, the d or f electrons at a face may have several states, and no other was sought.", "The slab is bare and stoichiometric. A learned potential (PET-OMat) chose its cut.", "The remaining notes are on the crystal's structure and ground state.", "In our tests on oxides, the gap in r²SCAN with a U missed measured ones by 0.5 eV on average, and was about as often too wide as too narrow.", "r²SCAN+U can choose the wrong magnetic order, or give one to a crystal that really has none."], "caution": "Some of these results are doubtful; see the notes after them.", "structure": {"cell": {"a": 9.719, "b": 5.674, "c": 6.759, "beta": 128.57}, "sites": [["Ni", "2a", 0, 0, 0], ["Mn", "4h", 0, 0.2521, 0.5], ["Mn", "4i", 0.2714, 0, 0.0047], ["O", "4i", 0.0196, 0, 0.7073], ["O", "4i", 0.4997, 0, 0.6912], ["O", "8j", 0.2074, 0.2308, 0.1422]], "relaxed_in": "r²SCAN+U (U = 2.4 eV on Ni and 1.7 eV on Mn)", "starting_structure": "a calculated one from the Alexandria database", "slab": {"atoms": 39, "thickness_A": 15.9, "surface_cell": {"a": 5.63, "b": 5.63, "gamma": 119.4}}}, "values": {"mean_surface_energy_J_per_m2": null, "ionisation_energy_eV": null, "electron_affinity_eV": null}, "ground_state": {"method": "r²SCAN+U", "program": "dft", "energy_above_hull_meV_per_atom": 61, "magnetic_order": "ferrimagnetic"}, "notes_on_the_results": {"notes": ["As cut, the slab has an electric field inside, from a polar cut or from charge that passes between its sides, and it wasn't relaxed. Another termination of this face needn't have one. Such a field tilts a slab's levels, and makes its energy depend on its thickness. So its figures are unreliable, and none is given as a value.", "The remaining notes are on the crystal's structure and ground state.", "Learned potentials relaxed some other structures of this formula and put them higher, and DFT didn't calculate them, so one may still be lower."], "on_the_method": {"known_error": "None applies, since it gives no value."}}, "run_times": {"this_property": ["The learned potential PET-OMat, first guess at the structure, which DFT may not use (13 atoms): 10 s on 4 vCPUs (Intel Xeon).", "The learned potential PET-OMat, screening and relaxations of candidate slabs, 4 runs (at most 96 atoms): from 79 s (1 face) to 4.4 min (14 faces) on 16 vCPUs (AMD EPYC), summing to 8.9 min.", "r²SCAN+U single point, 16 runs (spin-polarised): from 17 s (26 atoms, 40 k-points) to 7.3 min (130 atoms, 8 k-points, cell with vacuum) on 16 vCPUs, summing to 33 min.", "r²SCAN+U single point, 3 runs (13 atoms, spin-polarised): from 26 s (80 k-points) to 32 s (84 k-points) on 4 vCPUs (Intel Xeon), summing to 89 s.", "r²SCAN+U single point (130 atoms, 54 k-points, spin-polarised, cell with vacuum): 33 min on 32 vCPUs (Intel Xeon).", "r²SCAN+U relaxation in a fixed cell, 9 runs (spin-polarised): from 19 s (13 atoms, 84 k-points, 5 steps) to 4.7 min (130 atoms, 6 k-points, cell with vacuum, 6 steps) on 16 vCPUs, summing to 17 min.", "r²SCAN+U single point with band energies, 3 runs (spin-polarised, cell with vacuum): from 3.0 min (65 atoms, 12 k-points, bands at 29 k-points) to 7.5 min (130 atoms, 8 k-points, bands at 17 k-points) on 16 vCPUs, summing to 17 min.", "r²SCAN+U single point with band energies (13 atoms, 45 k-points, bands at 1 k-point, spin-polarised): 18 s on 4 vCPUs (Intel Xeon).", "HSE06 single point with band energies (13 atoms, 45 k-points, bands at 4 k-points, spin-polarised): 24 s on 16 vCPUs (AMD EPYC).", "HSE06 single point, 2 runs (spin-polarised, cell with vacuum): 31 min (39 atoms, 6 k-points) and 68 min (52 atoms, 4 k-points) on 16 vCPUs.", "HSE06 single point (78 atoms, 4 k-points, spin-polarised, cell with vacuum): 75 min on 32 vCPUs (AMD EPYC).", "Together these used 105 vCPU-hours.", "These runs were for 5 cuts of its faces together."]}}